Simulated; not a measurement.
{"formula": "LiYGa4", "space_group": "P-6m2", "property": "plasma frequency and Fermi velocity", "method": {"name": "r²SCAN", "program": "The DFT code and BoltzTraP2 26.3.1", "known_error": "In our tests on 28 metals, its plasma frequencies missed the measured ones by 13% in the median and were mostly too high, most of all in the magnets Fe and FeSn, at 1.7 and 2.6 times the measured."}, "notes": ["BoltzTraP2 interpolated the bands from 384 irreducible k-points. The sums over the Fermi surface are at 300 K, without spin–orbit coupling. The plasma frequency is Drude's, unscreened. All electrons are taken to have one mean free path λ, which isn't calculated. Correlations that make electrons heavier are left out."], "structure": {"cell": {"a": 4.297, "c": 6.911}, "sites": [["Li", "1a", 0, 0, 0], ["Y", "1b", 0, 0, 0.5], ["Ga", "2h", "1/3", "2/3", 0.1891], ["Ga", "2i", "2/3", "1/3", 0.2769]], "relaxed_in": "r²SCAN", "starting_structure": "a measured one from the Crystallography Open Database"}, "values": {"plasma_frequency_eV": 1.78, "rms_fermi_velocity_1e5_m_per_s": 5.7, "resistivity_times_mean_free_path_1e-16_ohm_m2": 94.4, "lowest_plasma_frequency_eV": 1.64, "highest_plasma_frequency_eV": 1.84, "resistivity_times_mean_free_path_along_best_axis_1e-16_ohm_m2": 86.5, "resistivity_times_mean_free_path_along_worst_axis_1e-16_ohm_m2": 115}, "ground_state": {"method": "r²SCAN", "program": "dft", "energy_above_hull_meV_per_atom": 0, "magnetic_order": "none"}, "notes_on_the_results": {"notes": ["The plasma frequency is 1.84 eV in the ab plane and 1.64 along c, with a root mean square of 1.78.", "The resistivity times λ is 86.5 × 10⁻¹⁶ Ω m² in the ab plane and 115 along c, with a harmonic mean of 94.4."]}, "run_times": {"this_property": ["r²SCAN single point with band energies, 4 runs (6 atoms, 486 k-points): from 10 s (bands at 64 k-points) to 25 s (bands at 320 k-points) on 4 vCPUs, summing to 72 s.", "r²SCAN single point with band energies (6 atoms, 486 k-points, bands at 384 k-points): 7 s on 16 vCPUs (AMD EPYC).", "BoltzTraP2, band interpolation and Boltzmann transport, 3 runs (6 atoms): from 6 s (5 bands, 162 irreducible k-points) to 9 s (6 bands, 384 irreducible k-points) on 4 vCPUs (AMD EPYC), summing to 22 s.", "Together these used 8.1 vCPU-minutes."]}}